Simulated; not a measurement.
{"formula": "Ca4In2Al", "space_group": "R-3m", "property": "Bader charges", "method": {"name": "r²SCAN, with Bader's analysis of the density", "program": "our DFT code", "known_error": "In our tests on over 100 crystals, our DFT code's and VASP's mean charges of an element differed by 0.01 e in the median, and by about 0.3 e at most, in perchlorates, where our DFT code's match a calculation with all the electrons."}, "notes": ["A Bader charge is not an oxidation state: in a salt it's usually smaller, and in an alloy it also counts how the atoms share the space.", "Our own script averages the atoms' charges, and gives any maximum of the density on a bond between two like atoms of a non-metal or metalloid to those atoms.", "Electrons between the atoms, as in an electride, count as an atom's unless the density has a maximum there."], "values": {"mean_charges_e": {"Ca": 1.29, "In": -2.07, "Al": -1.0}, "mean_basin_volumes_Å3": {"Ca": 17.3, "In": 56.2, "Al": 34.9}}, "structure": {"cell": {"a": 5.337, "c": 26.36}, "sites": [["Ca", "6c", 0, 0, 0.125], ["Ca", "6c", 0, 0, 0.3753], ["In", "6c", 0, 0, 0.2525], ["Al", "3a", 0, 0, 0]], "relaxed_in": "r²SCAN", "starting_structure": "a calculated one from the Alexandria database"}, "ground_state": {"method": "r²SCAN", "program": "our DFT code", "energy_above_hull_meV_per_atom": 89, "magnetic_order": "none"}, "run_times": {"this_property": ["Our DFT code, r²SCAN single point with Bader charges (7 atoms, 500 k-points): 29 s on 4 vCPUs (Intel Xeon)."]}}